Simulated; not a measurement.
{"formula": "Sr2CoFeO6", "space_group": "I4/mmm", "property": "band gap", "method": {"name": "HSE06, without phonons or spin–orbit coupling", "program": "dft", "known_error": "In our tests HSE06 and r²SCAN disagreed on which magnets are half-metals, as on Co₂MnSi and Co₂FeSi, and we have no test of one spin's gap against measurement."}, "notes": ["HSE06 exaggerates a metal's splitting of the spins, and can make a half-metal of one that really has no such gap, or no moments.", "The calculation keeps the crystal's symmetry, so it could miss a gap that needs orbitals or charges to order, or atoms to pair.", "The remaining notes are on the crystal's structure and ground state.", "r²SCAN+U can choose the wrong magnetic order, or give one to a crystal that really has none."], "caution": "The crystal's structure or ground state is in some doubt; see the notes after the results.", "values": {"band_gap_eV": 0.0, "gap_of_one_spin_eV": 1.69, "sizes_of_the_largest_moments_within_atomic_spheres_μB": {"Fe": 3.25, "Co": 2.63, "O": 0.16}}, "structure": {"cell": {"a": 5.492, "c": 7.56}, "sites": [["Sr", "4d", 0, 0.5, 0.25], ["Co", "2a", 0, 0, 0], ["Fe", "2b", 0, 0, 0.5], ["O", "4e", 0, 0, 0.2367], ["O", "8h", 0.2592, 0.2592, 0]], "relaxed_in": "r²SCAN+U (U = 2.3 eV on Co and 2.5 eV on Fe)", "starting_structure": "a calculated one from the Alexandria database"}, "ground_state": {"method": "r²SCAN+U", "program": "dft", "energy_above_hull_meV_per_atom": 32, "band_gap_eV": 0.0, "magnetic_order": "ferromagnetic"}, "notes_on_the_results": {"notes": ["It is a half-metal in HSE06: the minority spin has a gap of 1.69 eV, with the Fermi level about 0.3 eV above the gap's lower edge.", "In r²SCAN+U it isn't a half-metal.", "The remaining notes are on the crystal's structure and ground state.", "The Co and Fe ions lie on a symmetry axis and, by a rough count from the net moment, may have their d level partly filled, and no run started from a Jahn–Teller distortion that alternates from ion to ion. So r²SCAN+U could have missed a gap that needs such a distortion, or an order of the orbitals or charges.", "The crystal comes out as a metal with its U, which suits insulators: a U favours moments, and an order of charges or orbitals that would open a gap can be missed."]}, "run_times": {"this_property": ["HSE06 single point with band energies, 2 runs (10 atoms, 5×5×5 k-mesh, bands at 12 k-points, spin-polarised): 34 to 45 s each on 16 vCPUs (AMD EPYC).", "PBEsol+U single point, 2 runs (10 atoms, 3×3×3 k-mesh, spin-polarised): 6 to 8 s each on 4 vCPUs (AMD EPYC).", "PBEsol+U search for the lowest filling of the orbitals (10 atoms, 3×3×3 k-mesh, spin-polarised, light settings): 45 s on 4 vCPUs (AMD EPYC).", "Together these used 25 vCPU-minutes."]}}